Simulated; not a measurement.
{"formula": "CaLa4Cu6S10", "space_group": "P-1", "property": "Seebeck coefficient against doping and temperature", "of": {"carriers": "holes"}, "method": {"name": "Boltzmann equation at a constant relaxation time, on HSE06's bands with spin–orbit coupling, as our own script fitted them to its levels and r²SCAN's", "program": "The DFT code and BoltzTraP2 26.3.1", "known_error": "In our only tests with gaps over 1 eV in r²SCAN, on three oxides and TiCoSb, whose gaps reach 2.2 eV, it fell short of all 14 measured coefficients, typically by a third. Our checks add no k-points between the lines that a note describes, so a value can occasionally be off by several times what they show, above all where many bands cross near an edge, as in a supercell."}, "notes": ["Each mass is that of one parabolic band with as many holes and the same conductivity or Seebeck coefficient.", "The values without an axis are for grains of all orientations side by side. In so low a symmetry the axes are the conductivity's principal ones, which are found anew at each doping and temperature.", "While one sign of carrier conducts, the coefficient depends on how the relaxation time changes with energy, and not on its length. The second set of values has scattering in proportion to the density of states, which in doped crystals missed measurements by more, nearly always falling short, and sometimes had the wrong sign.", "Doping only moves the Fermi level in the static crystal's bands, which is crude at 10²¹ per cm³. Phonon drag and polarons are left out, and whether the crystal can be so doped or so heated isn't calculated.", "The remaining notes are on the crystal's structure and ground state.", "r²SCAN puts Cu's and Ag's filled d levels too high, so such a compound's gap is typically 0.6 to 1.1 eV too narrow, and can close."], "values": {"net_doping_per_cm3": [1e+18, 1e+19, 1e+20, 1e+21], "seebeck_coefficient_microvolt_per_K": {"300 K": [481, 288, 132, 41], "600 K": [600, 404, 220, 80], "900 K": [668, 470, 278, 114]}, "seebeck_coefficient_with_scattering_by_density_of_states_microvolt_per_K": {"300 K": [411, 218, 64, -2], "600 K": [513, 317, 136, 11], "900 K": [579, 381, 191, 34]}, "seebeck_coefficient_by_axis_microvolt_per_K": {"best conducting": {"300 K": [467, 273, 113, 38], "600 K": [578, 382, 199, 72], "900 K": [648, 450, 259, 102]}, "second": {"300 K": [488, 295, 137, 47], "600 K": [607, 410, 232, 89], "900 K": [693, 496, 302, 123]}, "third": {"300 K": [525, 333, 176, 40], "600 K": [644, 447, 248, 81], "900 K": [677, 479, 284, 119]}}, "conductivity_over_relaxation_time_1e18_per_ohm_m_s": {"300 K": [0.037, 0.36, 3.3, 22], "600 K": [0.03, 0.3, 2.8, 20], "900 K": [0.024, 0.24, 2.3, 17]}, "conductivity_over_relaxation_time_by_axis_1e18_per_ohm_m_s": {"best conducting": {"300 K": [0.067, 0.65, 5.3, 27], "600 K": [0.047, 0.46, 4.1, 24], "900 K": [0.034, 0.33, 3.1, 20]}, "second": {"300 K": [0.027, 0.27, 2.5, 22], "600 K": [0.023, 0.23, 2.2, 20], "900 K": [0.02, 0.2, 2.0, 17]}, "third": {"300 K": [0.017, 0.17, 2.0, 18], "600 K": [0.02, 0.21, 2.1, 16], "900 K": [0.019, 0.19, 1.8, 13]}}, "fermi_level_below_the_valence_band_top_eV": {"300 K": [-0.08, -0.01, 0.07, 0.25], "600 K": [-0.22, -0.1, 0.03, 0.23], "900 K": [-0.4, -0.22, -0.04, 0.2]}, "conductivity_mass_in_electron_masses": {"300 K": [0.76, 0.78, 0.86, 1.3], "600 K": [0.93, 0.94, 1.0, 1.4], "900 K": [1.2, 1.2, 1.2, 1.7]}, "seebeck_mass_in_electron_masses": {"300 K": [0.91, 0.93, 1.1, 1.4], "600 K": [1.1, 1.2, 1.2, 1.4], "900 K": [1.3, 1.3, 1.3, 1.4]}, "highest_power_factor_over_relaxation_time_1e10_W_per_m_K2_s": {"300 K": 6.1, "600 K": 16, "900 K": 25}, "doping_at_that_power_factor_per_cm3": {"300 K": 2e+20, "600 K": 3e+20, "900 K": 5e+20}, "seebeck_coefficient_at_that_power_factor_microvolt_per_K": {"300 K": 98, "600 K": 141, "900 K": 163}, "with_a_coefficient_of_at_least_100_microvolt_per_K": {"highest_power_factor_over_relaxation_time_1e10_W_per_m_K2_s": {"300 K": 6.1}, "doping_at_that_power_factor_per_cm3": {"300 K": 2e+20}, "seebeck_coefficient_at_that_power_factor_microvolt_per_K": {"300 K": 100}}, "gap_of_these_bands_eV": 2.46}, "structure": {"cell": {"a": 6.647, "b": 7.354, "c": 8.931, "alpha": 95.66, "beta": 105.8, "gamma": 90.33}, "sites": [["Ca", "1a", 0, 0, 0], ["La", "2i", 0.2265, 0.4273, 0.3314], ["La", "2i", 0.4354, 0.0902, 0.7446], ["Cu", "2i", 0.0607, 0.8335, 0.4505], ["Cu", "2i", 0.161, 0.3958, 0.9274], ["Cu", "2i", 0.2725, 0.6993, 0.8476], ["S", "2i", 0.0318, 0.9046, 0.7042], ["S", "2i", 0.1774, 0.407, 0.6723], ["S", "2i", 0.1942, 0.6781, 0.0864], ["S", "2i", 0.3786, 0.207, 0.0778], ["S", "2i", 0.4131, 0.7711, 0.4989]], "relaxed_in": "r²SCAN", "starting_structure": "a guess, made by putting other elements into another crystal's structure, and relaxing or resizing it with learned potentials"}, "ground_state": {"method": "r²SCAN", "program": "dft", "energy_above_hull_meV_per_atom": 4, "magnetic_order": "none"}, "notes_on_the_results": {"notes": ["The bands are r²SCAN's, corrected by a fit to HSE06's own levels at 49 k-points. Near the edges the fit misses a point that is left out of it by about 10 meV, on average.", "The bands have a gap of 2.46 eV, against a gap of 1.79 eV in r²SCAN with spin–orbit coupling. HSE06 places f bands only roughly, so these results would be unreliable if the narrow f bands of La lay near a band edge, which this calculation doesn't tell.", "Within 0.3 eV of their top, the valence bands have maxima at Γ (one valley) and at Γ (one valley, 0.09 eV lower).", "The sums count the calculated bands' states within 1.2 eV of the band edges, with BoltzTraP2's limit on the Fermi function's argument (fd._FD_XMAX) set to 60. For the second set, our script finds the mean squared velocity at each energy in bins of 0.005 meV, on up to eight randomly shifted k-meshes.", "BoltzTraP2 interpolated the bands from 1,300 k-points that symmetry leaves distinct, and misses further points near the edges by about 1 meV. The crystal's lattice planes lie up to 8.5 Å apart, so each k-point near a band edge was put on a line of 12 across the zone, at right angles to those planes. As a check, the sums were repeated with lines of half as many, and with a Fourier series that is smoother from one line to the next, each time with other random shifts. That changes the given tables of Seebeck coefficients and conductivities by 1% or less, with a coefficient's size taken as at least 86 μV/K and at most 500.", "The highest power factor is sought among the dopings of 10¹⁷ to 10²¹ per cm³ that give the coefficient the carriers' own sign, and leave the Fermi level within 0.5 eV of the gap. At 300 K its coefficient is under 100 μV/K in size, so the carriers' own conduction of heat would leave a poor thermoelectric."]}, "run_times": {"this_property": ["r²SCAN+SOC single point with band energies, 12 runs (21 atoms, 30 k-points): from 47 s (bands at 7 k-points) to 2.6 min (bands at 59 k-points) on 16 vCPUs (Intel Xeon), summing to 21 min.", "Gaussian-process model of a hybrid's correction to the bands, 4 runs: 3 to 9 s each on 4 vCPUs, summing to 24 s.", "HSE06+SOC single point with band energies, 7 runs (21 atoms, 12 k-points, bands at 6 k-points, light settings): 2.4 to 3.5 min each on 32 vCPUs (Intel Xeon), summing to 20 min.", "r²SCAN+SOC single point with band energies, 14 runs (21 atoms, 30 k-points): from 79 s to 3.9 min (both of those: bands at 58 k-points) on 16 vCPUs (Intel Xeon), summing to 29 min.", "BoltzTraP2, band interpolation and Boltzmann transport, 3 runs (21 atoms, 17 bands): from 27 s to 33 s (both of those: 1,300 irreducible k-points) on 4 vCPUs (AMD EPYC), summing to 88 s.", "BoltzTraP2, band interpolation and search for valleys (21 atoms, 17 bands, 499 irreducible k-points): 7 s on 4 vCPUs (AMD EPYC).", "Together these used 24 vCPU-hours."]}}